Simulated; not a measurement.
{"formula": "SrTiIrO6", "space_group": "P312", "property": "orbital make-up of the electronic states", "method": {"name": "r²SCAN, with Löwdin's projections of the states", "program": "our DFT code", "known_error": "In our tests on 61 crystals, our DFT code and VASP agreed within 0.05 eV on a centre and 1 point on a share nine times in ten, but another choice of orbitals often changes a share by 10 to 60% of itself, and typically moves a centre by 0.1 eV, or by 0.3 for an early metal's d and 0.7 for a metal's p."}, "notes": ["Our DFT code projects the states on free atoms' orbitals, made orthogonal by Löwdin's method, and our own script averages over energy, so counts and shares are approximate.", "A shell's centre is the mean energy of the middle 80% of its filled states, over all its element's atoms, and its marks are the means around their 10% and 90% points. Its count includes its share of the bonds, so a formally empty shell has one too.", "What a shell has below the lowest energy that is counted, as in the 2s bands of N, O and F, is left out, so its count can be short.", "Energies are from the valence-band top, and states are counted down to −12 eV. A shell may have gaps between its marks, so its centre is a mean and needn't be a level. Weight in a distant band can pull a mark far out, and the centre too.", "The shares of the highest filled and the lowest empty state are means over any states that are degenerate with them. Those within 0.3 eV can differ, since a flatter band nearby can outweigh that state.", "The rest of the states lies in shells that aren't named, such as most elements' outer s, or in no orbital, as between the atoms. Most metals' empty p shells aren't projected on, so their neighbours' counts and shares take in part of that weight.", "The empty d shell of Sr is projected on for the shares, and not for the counts.", "The d shell of Sr is wide enough to take in part of the neighbours' states, so its weight in the filled states can be too high.", "These states are calculated without spin–orbit coupling, which would split Ir 5d.", "The remaining notes are on the crystal's structure and ground state.", "With spin–orbit coupling a gap in r²SCAN is usually too narrow, so it needn't be nearer the real one than the gap without.", "The magnetic orders were compared without spin–orbit coupling, which is strong on Ir, and can change which is lowest.", "r²SCAN can choose the wrong magnetic order, or give one to a crystal that really has none."], "caution": "The crystal's structure or ground state is in some doubt; see the notes after the results.", "values": {"filled_shells": {"Ti 3d": {"electrons_per_atom": 1.9, "centre_eV": -3.58, "lower_mark_eV": -6.0, "upper_mark_eV": -1.4}, "Ir 5d": {"electrons_per_atom": 6.0, "centre_eV": -5.0, "lower_mark_eV": -6.5, "upper_mark_eV": -0.3}, "O 2p": {"electrons_per_atom": 4.9, "centre_eV": -2.9, "lower_mark_eV": -5.9, "upper_mark_eV": -1.0}}, "shares_within_0.3_eV_of_the_valence_band_top_percent": {"O 2p": 59, "Ir 5d": 35, "Ti 3d": 3, "Sr 4d": 1, "the rest": 2}, "shares_within_0.3_eV_of_the_conduction_band_bottom_percent": {"Ir 5d": 50, "O 2p": 41, "Ti 3d": 6, "Sr 4d": 2, "the rest": 2}, "shares_of_the_highest_filled_state_percent": {"O 2p": 62, "Ir 5d": 35, "Ti 3d": 1, "Sr 4d": 1, "the rest": 2}, "shares_of_the_lowest_empty_state_percent": {"Ir 5d": 52, "O 2p": 37, "Ti 3d": 7, "Sr 4d": 1, "the rest": 3}}, "structure": {"cell": {"a": 5.158, "c": 5.371}, "sites": [["Sr", "1a", 0, 0, 0], ["Ti", "1d", "1/3", "2/3", 0.5], ["Ir", "1f", "2/3", "1/3", 0.5], ["O", "6l", 0.3787, 0.0051, 0.6996]], "relaxed_in": "r²SCAN", "starting_structure": "a calculated one from the Alexandria database"}, "ground_state": {"method": "r²SCAN", "program": "our DFT code", "energy_above_hull_meV_per_atom": 39, "magnetic_order": "antiferromagnetic", "kind_of_order_is_decided_in_this_method": false}, "notes_on_the_results": {"notes": ["The remaining notes are on the crystal's structure and ground state.", "The magnetic order is undecided, since the states that were compared may fill their orbitals differently.", "Without a U, the gap in r²SCAN of a compound with moments on an open d shell can be several times too narrow."]}, "run_times": {"this_property": ["Our DFT code, r²SCAN single point with density of states, 2 runs (18 atoms, 175 k-points, 768-point k-mesh for the density of states, spin-polarised): 71 to 92 s each on 16 vCPUs (AMD EPYC).", "Of these, the runs added for the analysis of the shells (methods run: r²SCAN) used 19 vCPU-minutes.", "Of these, the runs added for the analysis of the band edges (methods run: r²SCAN) used 25 vCPU-minutes.", "A calculation may also rest on runs that weren't added for it."]}}